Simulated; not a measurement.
{"series": "A radical breaks one of a surface atom's bonds (the surface: Si(100)-(2×1), with one F on each dimer atom; the site: 1; the bond: to *Si (a back bond); the atom's end groups: F₃; the atom's bonds to the solid: 1; the atom that the radical attacks: the reacting one; the earlier steps: 2 × F₂)", "what_changes": "the etchant", "about": "These values are gathered from the members' own records, and the series may have further members that aren't given here. A pair of members is compared in the methods that have both. The methods disagree on it if two put it in opposite orders, each by more than any stated margin, and it's otherwise too close to tell if one is within that margin. Signs are counted likewise. A percentage is null where the mean size is within the margin. Agreement between methods doesn't show that they're right.", "quantities": [{"quantity": "the barrier from the lowest earlier minimum on the surface to the saddle, in eV"}, {"quantity": "the largest rise on the whole way from the reactants to the products, any desorption included, in eV"}, {"quantity": "the saddle's energy from the gas, in eV"}, {"quantity": "the adsorption energy, in eV", "methods_and_checks": ["Plane-wave PAW DFT on slabs in the DFT code, with no zero-point terms. A learned potential proposed the structures, r²SCAN+rVV10 converged them, and any other method is a single point on those. For five abstractions of H from silanes and germane by H or Br atoms in the gas, whose measured activation energies are 0.03 to 0.22 eV, r²SCAN+rVV10 and HSE06-D3(BJ) gave no barrier, and CCSD(T) on r²SCAN+rVV10's paths was 67% too low, so all missed our mark. The highest step of one atom's removal didn't predict the measured activation energies of eight whole etches of Si and SiO₂, and missed our mark. Three of those, all by halogens or their atoms, had a stage for which no path to a stable product was found, and the other five were off by 0.8 eV on average (about 80%). RPBE has no dispersion term, so can put a state that dispersion binds, as it does a large adsorbed molecule, far too high. The methods' agreement is therefore also counted without it. A value “on a cluster” is a hybrid's on the slab, corrected to the named method on a cluster that is cut from it, and so isn't independent of that hybrid's."], "agreement": {"margin": 0.03, "all methods but CCSD(T) on a cluster and RPBE and ωB97M-V on a cluster": {"on_each_pair's_order": {"agree": 2, "disagree": 1}}, "all methods": {"on_each_pair's_order": {"agree": 1, "disagree": 1, "too_close_to_tell": 1}}, "HSE06-D3(BJ) against r²SCAN+rVV10": {"on_each_pair's_order": {"agree": 2, "disagree": 0, "too_close_to_tell": 1}, "mean_difference": 0.0267, "mean_absolute_difference_as_percent_of_the_mean_size": 21.1}, "rev-vdW-DF2 against r²SCAN+rVV10": {"on_each_pair's_order": {"agree": 2, "disagree": 0, "too_close_to_tell": 1}, "mean_difference": -0.02, "mean_absolute_difference_as_percent_of_the_mean_size": 15.8}, "CCSD(T) on a cluster against r²SCAN+rVV10": {"on_each_pair's_order": {"agree": 2, "disagree": 0, "too_close_to_tell": 1}, "mean_difference": 0.0333, "mean_absolute_difference_as_percent_of_the_mean_size": 26.3}, "RPBE against r²SCAN+rVV10": {"on_each_pair's_order": {"agree": 1, "disagree": 0, "too_close_to_tell": 2}, "mean_difference": 0.16, "mean_absolute_difference_as_percent_of_the_mean_size": 126.3}, "ωB97M-V on a cluster against r²SCAN+rVV10": {"on_each_pair's_order": {"agree": 2, "disagree": 0, "too_close_to_tell": 1}, "mean_difference": 0.04, "mean_absolute_difference_as_percent_of_the_mean_size": 31.6}}}, {"quantity": "the reaction energy, in eV", "methods_and_checks": ["Plane-wave PAW DFT on slabs in the DFT code, with no zero-point terms. A learned potential proposed the structures, r²SCAN+rVV10 converged them, and any other method is a single point on those. For five abstractions of H from silanes and germane by H or Br atoms in the gas, whose measured activation energies are 0.03 to 0.22 eV, r²SCAN+rVV10 and HSE06-D3(BJ) gave no barrier, and CCSD(T) on r²SCAN+rVV10's paths was 67% too low, so all missed our mark. The highest step of one atom's removal didn't predict the measured activation energies of eight whole etches of Si and SiO₂, and missed our mark. Three of those, all by halogens or their atoms, had a stage for which no path to a stable product was found, and the other five were off by 0.8 eV on average (about 80%). RPBE has no dispersion term, so can put a state that dispersion binds, as it does a large adsorbed molecule, far too high. The methods' agreement is therefore also counted without it. A value “on a cluster” is a hybrid's on the slab, corrected to the named method on a cluster that is cut from it, and so isn't independent of that hybrid's."], "agreement": {"margin": 0.03, "all methods but CCSD(T) on a cluster and RPBE and ωB97M-V on a cluster": {"on_each_pair's_order": {"agree": 5, "disagree": 1}}, "all methods": {"on_each_pair's_order": {"agree": 5, "disagree": 1}}, "HSE06-D3(BJ) against r²SCAN+rVV10": {"on_each_pair's_order": {"agree": 6, "disagree": 0}, "mean_difference": 0.01, "mean_absolute_difference_as_percent_of_the_mean_size": 1.2}, "rev-vdW-DF2 against r²SCAN+rVV10": {"on_each_pair's_order": {"agree": 5, "disagree": 1}, "mean_difference": -0.155, "mean_absolute_difference_as_percent_of_the_mean_size": 6.2}, "CCSD(T) on a cluster against r²SCAN+rVV10": {"on_each_pair's_order": {"agree": 5, "disagree": 1}, "mean_difference": -0.1, "mean_absolute_difference_as_percent_of_the_mean_size": 4.0}, "RPBE against r²SCAN+rVV10": {"on_each_pair's_order": {"agree": 5, "disagree": 1}, "mean_difference": -0.858, "mean_absolute_difference_as_percent_of_the_mean_size": 34.5}, "ωB97M-V on a cluster against r²SCAN+rVV10": {"on_each_pair's_order": {"agree": 5, "disagree": 1}, "mean_difference": -0.0225, "mean_absolute_difference_as_percent_of_the_mean_size": 2.5}}}]}